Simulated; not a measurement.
{"formula": "NdSbO4", "space_group": "P2_1/c", "property": "band gap", "method": {"name": "HSE06, without phonons or spin–orbit coupling, but for the values that name the coupling", "program": "our DFT code"}, "notes": ["HSE06's band edges were sought on its k-mesh, at points where the ground state's bands lie at or near their edges, and where its own levels pointed to a narrower gap. So a place that symmetry doesn't fix is usually taken from those bands, and is only rough.", "Real 4f levels can lie within the gap, and absorb light below it.", "Coordinates of k are in the reciprocal axes of the conventional cell.", "The remaining notes are on the crystal's structure and ground state.", "Nd is calculated as trivalent, with its 4f electrons held in the core, so their moment and levels are left out. Its PAW file is pslibrary's, regenerated with an added f projector that was set by agreement with VASP.", "The ground state's values with spin–orbit coupling are our DFT code's without it, plus the changes that VASP finds in r²SCAN, since our DFT code can't add it with our PAW files that hold 4f electrons in the core."], "caution": "Some of these results are doubtful; see the notes after them.", "structure": {"cell": {"a": 7.678, "b": 5.52, "c": 7.675, "beta": 100.36}, "sites": [["Nd", "4e", 0.1508, 0.2258, 0.3994], ["Sb", "4e", 0.3365, 0.7317, 0.1987], ["O", "4e", 0.1203, 0.5237, 0.1735], ["O", "4e", 0.1729, 0.5032, 0.6298], ["O", "4e", 0.3325, 0.6417, 0.9452], ["O", "4e", 0.4398, 0.0886, 0.7968]], "relaxed_in": "r²SCAN", "starting_structure": "a calculated one from the Materials Project"}, "values": {"band_gap_eV": 4.15, "gap_type": "indirect, but nearly direct", "valence_top_at": "near k = (0.23, 0, −0.29)", "conduction_bottom_at": "Γ", "least_direct_gap_eV": 4.18, "least_direct_gap_at": "Γ", "band_gap_with_spin_orbit_eV": 4.15, "least_direct_gap_with_spin_orbit_eV": 4.17}, "ground_state": {"method": "r²SCAN", "program": "our DFT code", "energy_above_hull_meV_per_atom": 0, "band_gap_eV": 3.13, "band_gap_with_spin_orbit_eV": 3.13, "magnetic_order_without_4f_moments": "none"}, "notes_on_the_results": {"notes": ["At their nearest, the two edges' k-points lie 0.28 Å⁻¹ apart.", "Spin–orbit coupling doesn't change the gap in VASP's r²SCAN on this structure, and so is taken not to change HSE06's. That is only an estimate. The least direct gap with it is estimated in the same way. The coupling can't be added in our DFT code, since our PAW files with 4f electrons in the core are only scalar-relativistic.", "The remaining notes are on the crystal's structure and ground state.", "Learned potentials relaxed some other structures of this formula and put them higher, and DFT didn't calculate them, so one may still be lower."], "on_the_method": {"known_error": "In our tests on crystals other than halides to which it gave 4 to 6 eV, HSE06 missed 14 measured band gaps by 0.4 eV on average, nearly always too narrow, and 28 edges of absorption by as much, either way."}}, "run_times": {"this_property": ["Our DFT code, HSE06 single point with band energies (24 atoms, 18 k-points, bands at 8 k-points): 3.6 min on 16 vCPUs (AMD EPYC)."]}}